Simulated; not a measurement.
{"formula": "Ba2Au4Ga3Sn", "space_group": "P-4m2", "property": "relaxed structure and formation energy", "method": {"name": "r²SCAN", "program": "our DFT code", "known_error": "On alloys and other crystals with few anions or none in our tests, it missed measured formation enthalpies by 0.05 eV per atom and volumes by 1.5% on average. Its competing phases and elements may have used any of our builds. Put on one zero, their energies agreed within 0.13 meV per atom in nine of ten, but about one magnetic run in fifty ended in another state."}, "notes": ["A learned potential took the relaxation's first steps, and DFT finished it. No distortion of lower symmetry was looked for, except any that an order of spins or orbitals brings, so the crystal may be unstable against one.", "The values with spin–orbit coupling rest on a further run, with no atom moved. All the others leave it out. In our tests on six compounds, our DFT code and VASP differed by 0.01 eV per atom on average in the coupling's effect on the formation energy.", "The hull is built from a list of measured and predicted phases of these elements, in the same method. Most of those were relaxed by a learned potential and then loosely by DFT, which in a few left the potential's cell as it was.", "In our tests the cohesive energies of 22 transition metals missed by 0.4 eV per atom on average, and a compound carries its elements' errors in proportion.", "The states at the Fermi level are averaged over about 0.1 eV.", "A label such as Au1 counts that element's sites, in the structure's order.", "The formation energy is relative to bcc Ba, fcc Au, α-Ga and grey Sn.", "Our list of phases has no other structure of this formula, so none was compared.", "r²SCAN puts grey tin, the reference for Sn, about 0.1 eV per atom too far below white tin, the metal (against the real difference in Mehl et al., arXiv:2010.07168). So a metal's formation energy can be about 0.1 eV too high for each Sn atom, as our fit to measured intermetallics also finds, with a wide scatter. That changes its energy above the hull only where elemental Sn is a competing phase."], "values": {"formation_energy_eV_per_atom": -0.626, "energy_above_hull_meV_per_atom": 3, "cohesive_energy_eV_per_atom": 3.58, "band_gap_eV": 0.0, "states_at_fermi_level_per_eV_per_atom": 0.56, "unenhanced_sommerfeld_coefficient_mJ_per_K2_per_mol_of_atoms": 1.33, "density_g_per_cm3": 9.75, "volume_Å3_per_atom": 23.69, "magnetic_order": "none", "formation_energy_with_spin_orbit_eV_per_atom": -0.639, "band_gap_with_spin_orbit_eV": 0.0, "states_at_fermi_level_with_spin_orbit_per_eV_per_atom": 0.57, "dimensions_of_bonding": 3, "is_polar": false, "nearest_neighbours_Å": {"Au–Ga": 2.63, "Au–Sn": 2.78, "Ba–Au": 3.51}, "neighbours": {"Ba": "8 Au (4 at 3.51 and 4 at 3.57 Å), 7 Ga (2 at 3.59, 4 at 3.63 and 1 at 3.78 Å) and 2 Sn at 3.59 Å", "Au1 and Au2": "4 Ga at 2.65 Å, 4 Au at 3.35 Å and 4 Ba at 3.51 Å", "Au3": "3 Ga (1 at 2.63 and 2 at 2.78 Å), 2 Sn at 2.78 Å and 4 Ba at 3.57 Å", "Ga1": "4 Au at 2.78 Å, 4 Sn at 3.35 Å and 4 Ba at 3.59 Å [distorted cuboctahedron]", "Ga2": "5 Au (1 at 2.63 and 4 at 2.65 Å) and 5 Ba (4 at 3.63 and 1 at 3.78 Å)", "Sn": "4 Au at 2.78 Å, 4 Ga at 3.35 Å and 4 Ba at 3.59 Å"}, "lowest_mixture_of_other_formulas": [{"formula": "BaAu2Ga2", "space_group": "P4/nmm", "share_of_atoms": 0.75, "formation_energy_eV_per_atom": -0.625, "structure_is_by_analogy": true}, {"formula": "BaAu2Sn2", "space_group": "P4/nmm", "share_of_atoms": 0.25, "formation_energy_eV_per_atom": -0.641}], "energy_above_that_mixture_meV_per_atom": 3}, "structure": {"cell": {"a": 4.735, "c": 10.565}, "sites": [["Ba", "2g", 0, 0.5, 0.245], ["Au", "1a", 0, 0, 0], ["Au", "1b", 0.5, 0.5, 0], ["Au", "2g", 0, 0.5, 0.6382], ["Ga", "1c", 0.5, 0.5, 0.5], ["Ga", "2g", 0, 0.5, 0.8868], ["Sn", "1d", 0, 0, 0.5]], "relaxed_in": "r²SCAN", "before_relaxation": {"source": "a calculated one from the Alexandria database", "space_group": "P-4m2", "cell": {"a": 4.772, "c": 10.754}, "sites": [["Ba", "2g", 0, 0.5, 0.2447], ["Au", "1a", 0, 0, 0], ["Au", "1b", 0.5, 0.5, 0], ["Au", "2g", 0, 0.5, 0.6385], ["Ga", "1c", 0.5, 0.5, 0.5], ["Ga", "2g", 0, 0.5, 0.8846], ["Sn", "1d", 0, 0, 0.5]]}}, "notes_on_the_results": {"notes": ["The relaxed crystal is itself among the listed phases, one from Alexandria.", "No lower state came from starting with parallel spins."]}, "run_times": {"relaxation_and_ground_state": ["The learned potential PET-MAD, first guess at the structure, which DFT may not use (10 atoms): 16 s on 4 vCPUs (AMD EPYC).", "Our DFT code, r²SCAN single point, 5 runs (10 atoms): from 13 s (128 k-points, light settings) to 31 s (384 k-points) on 4 vCPUs (AMD EPYC), summing to 1.9 min.", "Our DFT code, r²SCAN relaxation, 2 runs (10 atoms, 5 steps): 12 s (192 k-points) and 18 s (384 k-points) on 16 vCPUs (AMD EPYC).", "Our DFT code, r²SCAN single point with band energies (10 atoms, 196 k-points, bands at 121 k-points): 21 s on 16 vCPUs (AMD EPYC).", "Our DFT code, r²SCAN single point with density of states (10 atoms, 72 k-points, 576-point k-mesh for the density of states): 34 s on 4 vCPUs (AMD EPYC).", "Our DFT code, r²SCAN+SOC single point with density of states (10 atoms, 72 k-points, 576-point k-mesh for the density of states): 41 s on 16 vCPUs (AMD EPYC).", "Together these used 35 vCPU-minutes."]}}